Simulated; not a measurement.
{"formula": "K3Na2NpO6", "space_group": "C2/m", "property": "Bader charges", "method": {"name": "r²SCAN, with Bader's analysis of the density", "program": "our DFT code", "known_error": "In our tests on over 100 crystals, our DFT code's and VASP's mean charges of an element differed by 0.01 e in the median, and by about 0.3 e at most, in perchlorates, where our DFT code's match a calculation with all the electrons."}, "notes": ["A Bader charge is not an oxidation state: in a salt it's usually smaller, and in an alloy it also counts how the atoms share the space.", "Our own script averages the atoms' charges, and gives any maximum of the density on a bond between two like atoms of a non-metal or metalloid to those atoms.", "The values leave out spin–orbit coupling.", "The remaining notes are on the crystal's structure and ground state.", "Where empty 5f levels set the gap, that in r²SCAN can be far narrower than a hybrid functional's, and we haven't tested it against measurement.", "With spin–orbit coupling a gap in r²SCAN is usually too narrow, so it needn't be nearer the real one than the gap without."], "values": {"mean_charges_e": {"K": 0.82, "Na": 0.88, "Np": 2.86, "O": -1.18}, "mean_basin_volumes_Å3": {"K": 18.5, "Na": 8.5, "Np": 13.3, "O": 16.6}}, "structure": {"cell": {"a": 5.976, "b": 10.301, "c": 6.331, "beta": 107.89}, "sites": [["K", "2a", 0, 0, 0], ["K", "4g", 0, 0.3199, 0], ["Na", "4h", 0, 0.166, 0.5], ["Np", "2d", 0, 0.5, 0.5], ["O", "4i", 0.2892, 0, 0.697], ["O", "8j", 0.2045, 0.3599, 0.6921]], "relaxed_in": "r²SCAN", "starting_structure": "a calculated one from the Alexandria database"}, "ground_state": {"method": "r²SCAN", "program": "our DFT code", "energy_above_hull_meV_per_atom": 8, "magnetic_order": "none"}, "run_times": {"this_property": ["Our DFT code, r²SCAN single point with Bader charges (12 atoms, 192 k-points): 36 s on 4 vCPUs (Intel Xeon)."]}}